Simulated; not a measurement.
{"formula": "Ti3Ta2B6", "space_group": "Cmmm", "property": "orbital make-up of the electronic states", "method": {"name": "r²SCAN, with Löwdin's projections of the states", "program": "our DFT code", "known_error": "In our tests on 61 crystals, our DFT code and VASP agreed within 0.05 eV on a centre and 1 point on a share nine times in ten, but another choice of orbitals often changes a share by 10 to 60% of itself, and typically moves a centre by 0.1 eV, or by 0.3 for an early metal's d and 0.7 for a metal's p."}, "notes": ["Our DFT code projects the states on free atoms' orbitals, made orthogonal by Löwdin's method, and our own script averages over energy, so counts and shares are approximate.", "A shell's centre is the mean energy of the middle 80% of its filled states, over all its element's atoms, and its marks are the means around their 10% and 90% points. Its count includes its share of the bonds, so a formally empty shell has one too.", "Energies are from the Fermi level, and states are counted down to −17 eV. A shell may have gaps between its marks, so its centre is a mean and needn't be a level. Weight in a distant band can pull a mark far out, and the centre too.", "Densities of states are of both spins, and are converged to about 5%, except beside narrow peaks and in dips. Those at the Fermi level are averaged over about 0.1 eV, so beside a steep edge they take in its tail.", "The rest of the states lies in shells that aren't named, such as most elements' outer s, or in no orbital, as between the atoms. Most metals' empty p shells aren't projected on, so their neighbours' counts and shares take in part of that weight.", "These states are calculated without spin–orbit coupling, which would split Ta 5d."], "values": {"filled_shells": {"Ti 3d": {"electrons_per_atom": 2.8, "centre_eV": -2.18, "lower_mark_eV": -6.3, "upper_mark_eV": -0.5}, "Ta 5d": {"electrons_per_atom": 3.9, "centre_eV": -2.86, "lower_mark_eV": -7.2, "upper_mark_eV": -0.7}, "B 2p": {"electrons_per_atom": 2.6, "centre_eV": -4.22, "lower_mark_eV": -8.7, "upper_mark_eV": -1.8}}, "states_at_the_fermi_level_per_eV_per_atom": 0.28, "mean_states_per_eV_per_atom_in_ranges_from_the_fermi_level": {"−1.5 to 0 eV": 0.44, "−0.3 to 0 eV": 0.31, "0 to 0.3 eV": 0.24, "0 to 1.5 eV": 0.24}, "shares_at_the_fermi_level_percent": {"Ti 3d": 53, "Ta 5d": 32, "B 2p": 12, "the rest": 3}, "states_at_the_fermi_level_per_eV_per_atom_of_its_element": {"Ti 3d": 0.55, "Ta 5d": 0.49, "B 2p": 0.061}}, "structure": {"cell": {"a": 3.067, "b": 22.471, "c": 3.267}, "sites": [["Ti", "2a", 0, 0, 0], ["Ti", "4i", 0, 0.3873, 0], ["Ta", "4j", 0, 0.1926, 0.5], ["B", "4i", 0, 0.2726, 0], ["B", "4j", 0, 0.0802, 0.5], ["B", "4j", 0, 0.461, 0.5]], "relaxed_in": "r²SCAN", "starting_structure": "a calculated one from the Open Quantum Materials Database"}, "ground_state": {"method": "r²SCAN", "program": "our DFT code", "energy_above_hull_meV_per_atom": 2, "magnetic_order": "none"}, "notes_on_the_results": {"notes": ["Within 1.5 eV of the Fermi level the density of states, per eV and atom and averaged over about 0.1 eV, is highest (0.74) at −1.00 eV. It stays above half of that from −1.48 to −0.63 eV. Within 1.5 eV of the Fermi level it is lowest (0.14) at +0.65 eV."]}, "run_times": {"this_property": ["Our DFT code, r²SCAN single point with density of states (11 atoms, 1,584 k-points, 9,680-point k-mesh for the density of states): 47 s on 16 vCPUs (AMD EPYC)."]}}